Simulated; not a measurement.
{"formula": "Si", "space_group": "Fd-3m", "property": "sound speeds, the Debye temperature, and rough estimates of the thermal conductivity", "method": {"name": "Christoffel's equation for sound, starting from the crystal as relaxed in r²SCAN+D3", "program": "dft", "run_in": "r²SCAN+D3", "by_quantity": ["Debye temperature, longitudinal speed of sound, transverse speed of sound: r²SCAN+D3, from the elastic constants"], "in_general": "The elastic constants, from strained cells in the ground state's own method, give the speeds and the Debye temperature. Cahill's model gives the conductivity of a glass, and Slack's formula a rough one for the crystal, with no scattering calculated and the anharmonicity guessed from Poisson's ratio. In our test on 51 measured crystals, with r²SCAN's elastic constants, Slack's was typically off by a factor of 2.6, either way. The ground state's own program gives the stresses. Our own scripts fit the elastic constants to them, and apply the published formulas."}, "structure": {"origin_choice": 2, "cell": {"a": 5.424}, "sites": [["Si", "8a", 0.125, 0.125, 0.125]], "relaxed_in": "r²SCAN+D3", "starting_structure": "a measured one from the Crystallography Open Database"}, "values": {"longitudinal_sound_speed_of_a_polycrystal_in_km/s": 9.01, "shear_sound_speed_of_a_polycrystal_in_km/s": 5.43, "Debye_mean_of_the_sound_speeds_in_km/s": 5.98, "highest_sound_speed_in_any_direction_in_km/s": 9.42, "lowest_sound_speed_in_any_direction_in_km/s": 4.77, "acoustic_impedance_of_a_polycrystal_in_MRayl": 21.1, "Debye_temperature_from_the_elastic_constants_in_K": 657, "least_lattice_thermal_conductivity_at_300_K_by_Cahill's_model_in_W/(m_K)": 1.16, "lattice_thermal_conductivity_at_300_K_by_Slack's_formula_in_W/(m_K)": 82.2}, "notes_on_the_results": {"notes": ["Sound, from the elastic constants by the DFT code's r²SCAN+D3: in a polycrystal 9.01 km/s lengthwise and 5.43 in shear, from a bulk modulus of 97.8 GPa, a shear modulus of 69.0 GPa and a density of 2.34 g/cm³. Its acoustic impedance is 21.1 MRayl.", "The three waves' speeds in km/s are 8.49, 5.93 and 5.93 along a. Over all directions they range from 4.77 to 9.42.", "Debye temperature: 657 K, from a mean speed of 5.98 km/s, which is over the single crystal's directions and weights the slowest waves most.", "Cahill's model gives 1.16 W/(m K) at 300 K for the conductivity that its lattice would have as a glass, which is roughly the least that it could have.", "Slack's formula gives 82 W/(m K) at 300 K, for 2 atoms in the primitive cell and a Grüneisen parameter of 1.34, which is only guessed from Poisson's ratio, 0.21. No scattering of phonons was calculated."]}, "run_times": {"this_calculation": ["r²SCAN+D3 relaxation in a fixed cell for the elastic constants, 2 runs (2 atoms, 11×11×11 k-mesh, 3 steps): 5 s each on 4 vCPUs (Intel Xeon)."]}}